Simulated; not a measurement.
{"formula": "MnB2", "space_group": "P6/mmm", "property": "magnetocrystalline anisotropy and orbital moments", "method": {"name": "r²SCAN with spin–orbit coupling, in the projected form, by second variation, summed by tetrahedra", "program": "dft", "known_error": "On 20 ferromagnetic metals in our tests, given their measured structures and orders, it had the measured easy direction for 16 and the anisotropy constant within a factor of two for 10, but another order can reverse its sign. r²SCAN has no unique form for spins that can tilt. On 60 random magnets with small cells, in the DFT code but with smearing, older PAW data and coarser k-meshes, the spin–orbit part in its multicollinear form, which we trust less, differed from the projected form's by a median of 21%, and had the other sign for 6. In the projected form, second variation came within 10% of self-consistent runs for 56 of the 58 of those that had both."}, "notes": ["The anisotropy is for 0 K, and includes the dipolar energy. We haven't tested the orbital moments against measurements.", "The remaining notes are on the crystal's structure and ground state.", "r²SCAN can give a metal moments that are too large, or that the real one lacks, and can choose the wrong order."], "structure": {"cell": {"a": 3.005, "c": 3.021}, "sites": [["Mn", "1a", 0, 0, 0], ["B", "2d", "1/3", "2/3", 0.5]], "relaxed_in": "r²SCAN", "starting_structure": "a measured one from the Crystallography Open Database"}, "values": {"anisotropy_constant_MJ_per_m3": -0.85, "anisotropy_energy_meV_per_magnetic_atom": -0.12, "easy_plane_at_right_angles_to": "c", "direction_is_clear_of_the_k_point_error": true, "orbital_moments_μB": {"spins along c": {"Mn": 0.01}, "spins along a": {"Mn": -0.002}}}, "measured": ["The measured direction of the moments is in the basal plane, but tilted about 5° out of it, below 157 K, by neutron diffraction and NMR (quoted by Ge et al., arXiv:2310.11669, 2023).", "A measured direction is that of the real order, which may not be the calculated one, and can change with temperature."], "ground_state": {"method": "r²SCAN", "program": "dft", "energy_above_hull_meV_per_atom": 3, "magnetic_order": "antiferromagnetic"}, "notes_on_the_results": {"notes": ["In the calculated order, spins are parallel out to 3.01 Å, and opposed in all of the Mn–Mn pairs at 3.02 Å and in all at 4.26 Å. The real crystal's pattern can be another.", "Spin–orbit coupling is added to the collinear state by second variation. In r²SCAN the spin moments within atomic spheres are Mn ±2.91 μB.", "The spins lie in the plane at right angles to c. Along c they cost 0.125 meV per magnetic atom more, so K = −0.85 MJ/m³, to within about 0.02 from the k-points and how they are summed.", "In meV per magnetic atom, the energy along a less that along c is made of +0.011 from spin–orbit coupling in second variation with smearing, +0.000 from removing the smearing and −0.136 from the dipolar fields between the atoms (without a sample's shape). Half the change in each element's spin–orbit energy is Mn +0.006, B +0.002. That splits what two elements cause together equally between them, and would add up to the first part if second order were exact.", "Orbital moments are means over a site's atoms, projected on orthogonalised (Löwdin) atomic orbitals, in second variation, and positive where parallel to the atom's spin.", "The dipolar part is summed over the spin density of the run without spin–orbit coupling. It leaves out each atom's field on itself, taking an atom to be all the points that lie nearest to it.", "In its projected form, r²SCAN sees the spin density only along the direction that is being tested, so a tilt of the spins away from that direction has no exchange field.", "The finest k-mesh has 6,912 points. The directions' energies are summed on it by tetrahedra, which have no smearing but converge more slowly with the k-mesh. The density, the spin and orbital moments and the elements' shares have a Gaussian smearing of 0.1 eV. The PAW data and the cutoff, of 528 eV, are the defaults of the DFT code."]}, "run_times": {"this_property": ["r²SCAN single point (6 atoms, 864 k-points, spin-polarised): 5 s on 4 vCPUs (Intel Xeon).", "NumPy and SciPy, dipolar sum over the spin density: 2 s on 4 vCPUs (Intel Xeon).", "r²SCAN single point with force-theorem magnetic anisotropy, continued from the converged state (6 atoms, 864 k-points, 6,912-point k-mesh for the non-self-consistent bands, spin-polarised): 55 s on 4 vCPUs (Intel Xeon).", "Together these used 4.1 vCPU-minutes."]}}